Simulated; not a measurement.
{"material": "amorphous SiO₂/largely crystalline HfO₂ with an oxide layer of Mg, at 10.9×10¹⁴ cations/cm²", "family": "thinner and thicker dipole layers between amorphous silica and largely crystalline hafnia", "design": {"dopant": "Mg", "codopant": null, "share": 50, "cations": 12}, "added_cations_1e14_per_cm2": {"Mg": 10.88}, "method": "Learned potentials made this structure. NEP89 quenched the two films, and PET-MAD relaxed them, and then, with every mass set to 25 u, melted the middle of the stack at 5000 K, held it at 3200 K for 4.5 ps, cooled it to 1400 K in 9 ps and then to 100 K, and relaxed it. r²SCAN at 500 eV (PAW, Γ point, dipole correction) then relaxed it for up to 12 steps, towards 0.12 eV/Å. Atoms tagged 0 stayed where the potentials put them, and those tagged 2 moved as one body. The undoped stacks' and crystalline oxides' values were calculated beforehand in the DFT code, with the same PAW files. A threshold shift is the vacuum step of a blank, which is the same stack with a layer of HfO₂, less this stack's. The blank's layer has as many cations as this one. What HSE06 adds to the blank is taken from a blank with eight. No cell was tested for whether bonds still join the silica to the hafnia.", "check_against_measurements": "At this dose the method failed its check. With La, Al and Y, mean shifts from the blank were 0.37 V off, where predicting no shift gives 0.29, though the three came out in the measured order. From the stack with no layer, which wasn't the check's zero, they were 0.20 V off. The measured values were interpolated or scaled from other doses, and the other elements and quantities are unchecked at this one. Measured with Mg alone, in other stacks: −0.2 V (Ritzenthaler et al., ICICDT 2015) and −0.5 V (Sato et al., VLSI Symposium 2008), both at unknown doses.", "limits": "There is no silicon channel, gate metal or fixed charge, and the layer was put at the interface by hand. The potentials have no explicit long-range electrostatics. PET-MAD's energies favour large dipoles more than r²SCAN's do, so it probably exaggerates differences between layers. The slab's free faces can set its gap. The melt's height is fixed by an assumed volume for each oxide, which the added thickness mostly repeats.", "note": "This is one small glass. Its step scatters from glass to glass by 0.6 to 1.2 V, depending on the layer, so only the mean of many is a prediction. A state's shares are as the DFT code divides it among the atoms, and another division would give other shares.", "zero_of_the_shifts": "The blank only adds HfO₂ to HfO₂, which should shift nothing, yet its vacuum step lies 0.41 ± 0.05 V from that of the stack with no layer, for an unknown cause. So the zero of these shifts is unsure by about that much, and those from the blank were mostly more negative than the measured ones.", "threshold_shift_of_all_cells_V": {"mean": -0.498, "standard_error": 0.091, "cells": 128, "mean_from_the_stack_with_no_layer": -0.088}, "r2SCAN": {"vacuum_step_hafnia_less_silica_eV": -1.124, "slab_gap_eV": 4.317, "highest_filled_state_shares": {"Si": 0.01, "O": 0.94, "Hf": 0.04, "Mg": 0.02}, "lowest_empty_state_shares": {"Si": 0.0, "O": 0.39, "Hf": 0.6, "Mg": 0.0}, "threshold_shift_V": -0.805, "largest_force_left_eV_per_angstrom": 0.104, "dopants": {"Mg": {"effective_coordination_number": 4.44, "oxygen_bond_angstrom": 2.043, "share_of_its_oxygens_on_Si": 0.44, "share_of_its_oxygens_on_Hf": 0.76}}, "Si_O_Si_bridges": 40, "oxygens_on_one_Si": 16, "O_O_bonds": 0}, "structure_from_the_learned_potentials": {"cell_angstrom": [10.5, 10.5, 29.0], "elements": "Si Si O O Si O O Si O Si Si Si O O O O Si Si O O O O Si O O O O O Si O Si O O O O O Si O Si O Si O O O O O O O O O Si O Si Si Si Si O Si O O O O O Si Si O O O O O O Si O Hf O Hf O O O O O O O O O Hf O Hf Hf O O O O O O Hf Hf O Hf Hf O O O O O O Hf Hf O Hf Hf Hf O O Hf O Hf O O Hf O Hf O O Hf Hf O Hf O O O O O O Hf O O O O Hf O Hf O O Mg O Mg Mg Mg O O O Mg O Mg Mg O O Mg O Mg Mg Mg Mg O O O O", "tags": "011000010001101000101101010110100101011010111000000101110001111011010101222121111121211212211212111121122221112122212222222212112221112211221111111111111111111111111111", "positions_angstrom": [[4.136, 7.156, 6.453], [6.92, 9.248, 12.201], [7.557, 3.17, 11.429], [8.192, 3.64, 8.771], [0.783, 10.255, 6.105], [3.46, 0.611, 9.137], [5.888, 6.121, 8.671], [3.386, 5.262, 12.68], [10.328, 5.417, 8.05], [1.398, 2.364, 6.598], [1.23, 7.497, 6.024], [8.281, 0.393, 14.33], [9.834, 7.184, 12.312], [1.045, 3.868, 6.174], [2.199, 7.393, 15.562], [9.166, 0.664, 8.97], [3.33, 0.616, 7.529], [4.938, 7.411, 9.068], [10.164, 3.516, 12.91], [4.761, 0.127, 6.99], [6.129, 8.439, 13.368], [7.484, 4.992, 13.956], [5.347, 4.935, 7.649], [3.402, 0.642, 11.705], [4.253, 4.158, 8.558], [7.594, 8.1, 11.208], [7.31, 9.97, 7.206], [1.459, 6.596, 9.943], [8.898, 7.124, 11.001], [4.71, 5.647, 6.334], [8.521, 3.778, 10.36], [0.608, 2.029, 7.979], [0.932, 1.259, 5.469], [1.012, 0.792, 10.322], [3.703, 7.352, 8.012], [2.402, 3.182, 10.217], [5.804, 9.42, 7.274], [4.981, 2.368, 10.433], [7.941, 4.95, 15.542], [8.168, 1.87, 6.824], [10.443, 1.597, 9.38], [9.794, 10.191, 6.701], [9.324, 4.059, 15.659], [5.956, 10.367, 11.421], [2.507, 6.745, 12.304], [0.265, 6.257, 5.58], [1.03, 7.616, 7.653], [5.348, 8.243, 6.206], [2.071, 10.156, 7.123], [5.714, 8.797, 8.778], [7.937, 3.423, 7.198], [10.005, 2.916, 10.282], [8.584, 0.428, 7.448], [2.508, 0.136, 10.405], [3.919, 3.619, 10.103], [2.573, 7.443, 10.793], [6.418, 3.913, 7.021], [10.377, 4.962, 6.487], [2.784, 7.264, 5.596], [4.179, 7.353, 10.481], [2.243, 9.036, 10.632], [4.149, 4.761, 11.308], [7.647, 1.846, 14.566], [0.256, 6.779, 8.818], [5.01, 1.216, 11.574], [8.107, 10.194, 12.87], [2.973, 2.084, 6.9], [9.531, 7.52, 9.554], [0.846, 8.879, 5.254], [8.738, 5.41, 10.876], [8.918, 4.305, 6.243], [0.913, 0.309, 14.882], [3.526, 0.299, 23.682], [10.146, 7.296, 22.219], [6.012, 2.047, 21.919], [8.592, 5.618, 19.671], [6.01, 5.546, 21.926], [4.3, 7.317, 19.892], [3.955, 10.282, 15.126], [7.424, 0.283, 19.902], [4.723, 3.794, 20.06], [2.198, 3.59, 19.35], [0.761, 9.045, 21.926], [1.942, 8.652, 18.294], [0.759, 5.547, 21.932], [8.417, 8.368, 16.456], [4.437, 9.394, 17.978], [2.233, 2.047, 23.311], [3.318, 9.268, 19.624], [8.775, 3.795, 23.687], [8.736, 2.052, 21.723], [9.815, 5.629, 18.076], [1.945, 5.917, 18.374], [3.488, 2.054, 21.727], [9.91, 0.25, 19.948], [10.146, 3.796, 22.216], [3.431, 2.007, 19.625], [0.341, 5.711, 14.252], [0.757, 3.791, 14.544], [8.646, 1.944, 19.527], [6.011, 9.046, 21.924], [7.422, 3.951, 19.435], [9.943, 3.798, 20.075], [3.487, 9.044, 21.73], [3.524, 3.796, 23.685], [8.733, 5.546, 21.73], [2.232, 5.545, 23.316], [0.576, 4.028, 18.177], [4.999, 7.795, 16.023], [8.395, 9.049, 19.602], [2.232, 9.045, 23.314], [0.794, 7.627, 14.029], [8.775, 0.299, 23.677], [8.773, 7.296, 23.689], [7.481, 9.045, 23.312], [7.092, 9.112, 17.892], [10.149, 0.297, 22.21], [6.334, 3.795, 23.737], [3.484, 5.546, 21.729], [7.483, 2.047, 23.307], [3.523, 7.296, 23.684], [4.899, 0.297, 22.212], [6.336, 0.298, 23.737], [1.084, 3.795, 23.743], [3.478, 5.419, 19.533], [7.481, 5.545, 23.314], [7.28, 1.875, 17.921], [3.101, 9.016, 16.413], [1.086, 0.297, 23.737], [1.083, 7.298, 23.746], [6.333, 7.297, 23.739], [9.693, 8.842, 17.949], [4.655, 0.307, 20.147], [4.597, 5.27, 17.832], [4.895, 3.796, 22.212], [8.735, 9.042, 21.729], [9.961, 2.276, 17.886], [9.867, 8.236, 15.157], [0.761, 2.048, 21.924], [4.896, 7.294, 22.213], [6.9, 4.058, 16.421], [5.929, 3.581, 18.148], [9.892, 7.33, 20.149], [2.179, 0.504, 19.368], [5.664, 7.641, 18.082], [1.616, 1.73, 14.425], [8.427, 2.404, 16.4], [0.506, 7.289, 18.472], [5.64, 9.406, 15.02], [2.276, 4.122, 13.07], [7.714, 6.517, 16.009], [4.326, 5.566, 13.922], [2.889, 5.704, 16.498], [7.528, 9.864, 15.378], [9.284, 5.261, 12.965], [5.769, 6.701, 14.45], [4.667, 2.024, 18.056], [5.163, 1.877, 13.046], [3.438, 1.128, 13.841], [9.796, 0.606, 14.914], [0.629, 10.397, 18.29], [1.074, 3.323, 11.569], [5.994, 0.329, 18.476], [6.851, 3.068, 13.217], [7.316, 7.117, 19.377], [1.628, 4.12, 16.405], [1.412, 10.384, 16.38], [1.344, 9.643, 13.842]]}, "structure_after_r2SCAN": {"cell_angstrom": [10.5, 10.5, 29.0], "elements": "Si Si O O Si O O Si O Si Si Si O O O O Si Si O O O O Si O O O O O Si O Si O O O O O Si O Si O Si O O O O O O O O O Si O Si Si Si Si O Si O O O O O Si Si O O O O O O Si O Hf O Hf O O O O O O O O O Hf O Hf Hf O O O O O O Hf Hf O Hf Hf O O O O O O Hf Hf O Hf Hf Hf O O Hf O Hf O O Hf O Hf O O Hf Hf O Hf O O O O O O Hf O O O O Hf O Hf O O Mg O Mg Mg Mg O O O Mg O Mg Mg O O Mg O Mg Mg Mg Mg O O O O", "tags": "011000010001101000101101010110100101011010111000000101110001111011010101222121111121211212211212111121122221112122212222222212112221112211221111111111111111111111111111", "positions_angstrom": [[4.136, 7.156, 6.453], [6.889, 9.249, 12.034], [7.54, 3.148, 11.349], [8.192, 3.64, 8.771], [0.783, 10.255, 6.105], [3.46, 0.611, 9.137], [5.888, 6.121, 8.671], [3.352, 5.253, 12.642], [10.328, 5.417, 8.05], [1.398, 2.364, 6.598], [1.23, 7.497, 6.024], [8.289, 0.413, 14.088], [9.789, 7.23, 12.187], [1.045, 3.868, 6.174], [2.205, 7.424, 15.328], [9.166, 0.664, 8.97], [3.33, 0.616, 7.529], [4.938, 7.411, 9.068], [10.118, 3.539, 12.758], [4.761, 0.127, 6.99], [6.104, 8.452, 13.205], [7.456, 5.061, 13.74], [5.347, 4.935, 7.649], [3.411, 0.672, 11.666], [4.253, 4.158, 8.558], [7.524, 8.077, 11.051], [7.31, 9.97, 7.206], [1.448, 6.598, 9.942], [8.845, 7.128, 10.892], [4.71, 5.647, 6.334], [8.542, 3.772, 10.337], [0.608, 2.029, 7.979], [0.932, 1.259, 5.469], [1.011, 0.796, 10.323], [3.703, 7.352, 8.012], [2.414, 3.176, 10.183], [5.804, 9.42, 7.274], [4.995, 2.381, 10.353], [7.892, 5.001, 15.326], [8.168, 1.87, 6.824], [10.441, 1.59, 9.369], [9.794, 10.191, 6.701], [9.283, 4.129, 15.442], [5.924, 10.376, 11.281], [2.503, 6.742, 12.268], [0.265, 6.257, 5.58], [1.03, 7.616, 7.653], [5.348, 8.243, 6.206], [2.071, 10.156, 7.123], [5.714, 8.797, 8.778], [7.937, 3.423, 7.198], [10.019, 2.917, 10.24], [8.584, 0.428, 7.448], [2.506, 0.135, 10.397], [3.923, 3.622, 10.087], [2.575, 7.448, 10.766], [6.418, 3.913, 7.021], [10.377, 4.962, 6.487], [2.784, 7.264, 5.596], [4.181, 7.349, 10.477], [2.247, 9.036, 10.606], [4.171, 4.761, 11.3], [7.669, 1.864, 14.346], [0.256, 6.779, 8.818], [5.017, 1.231, 11.487], [8.102, 10.194, 12.641], [2.973, 2.084, 6.9], [9.51, 7.545, 9.471], [0.846, 8.879, 5.254], [8.725, 5.419, 10.788], [8.918, 4.305, 6.243], [0.913, 0.305, 14.584], [3.551, 0.356, 23.363], [10.171, 7.354, 21.9], [6.037, 2.104, 21.599], [8.617, 5.685, 19.356], [6.035, 5.603, 21.607], [4.322, 7.372, 19.562], [3.958, 10.334, 14.909], [7.443, 0.349, 19.626], [4.756, 3.842, 19.742], [2.219, 3.657, 19.086], [0.786, 9.102, 21.607], [1.949, 8.697, 18.017], [0.783, 5.605, 21.613], [8.4, 8.396, 16.216], [4.441, 9.47, 17.696], [2.258, 2.105, 22.991], [3.325, 9.332, 19.327], [8.8, 3.853, 23.368], [8.76, 2.109, 21.404], [9.829, 5.687, 17.751], [1.96, 5.963, 18.065], [3.513, 2.111, 21.407], [9.931, 0.308, 19.631], [10.171, 3.854, 21.896], [3.432, 2.057, 19.316], [0.377, 5.712, 14.062], [0.695, 3.778, 14.403], [8.664, 2.001, 19.226], [6.036, 9.103, 21.604], [7.456, 4.015, 19.115], [9.976, 3.868, 19.76], [3.512, 9.102, 21.411], [3.549, 3.853, 23.366], [8.758, 5.603, 21.411], [2.257, 5.603, 22.996], [0.603, 4.094, 17.919], [4.969, 7.83, 15.805], [8.414, 9.121, 19.314], [2.257, 9.102, 22.995], [0.799, 7.634, 13.835], [8.8, 0.356, 23.358], [8.798, 7.354, 23.37], [7.506, 9.102, 22.992], [7.082, 9.179, 17.627], [10.174, 0.354, 21.891], [6.358, 3.852, 23.417], [3.508, 5.603, 21.41], [7.508, 2.105, 22.988], [3.548, 7.353, 23.364], [4.924, 0.354, 21.893], [6.361, 0.356, 23.417], [1.108, 3.852, 23.423], [3.49, 5.468, 19.211], [7.506, 5.602, 22.994], [7.271, 1.922, 17.654], [3.096, 9.043, 16.163], [1.111, 0.355, 23.418], [1.108, 7.356, 23.427], [6.358, 7.354, 23.42], [9.697, 8.903, 17.663], [4.668, 0.372, 19.835], [4.598, 5.284, 17.514], [4.92, 3.853, 21.892], [8.76, 9.1, 21.409], [9.97, 2.339, 17.576], [9.859, 8.236, 14.95], [0.786, 2.106, 21.604], [4.921, 7.352, 21.894], [6.835, 4.075, 16.121], [5.917, 3.619, 17.881], [9.927, 7.38, 19.831], [2.188, 0.564, 19.044], [5.667, 7.701, 17.83], [1.599, 1.741, 14.155], [8.406, 2.447, 16.151], [0.525, 7.334, 18.133], [5.635, 9.45, 14.833], [2.263, 4.096, 12.979], [7.648, 6.555, 15.8], [4.232, 5.555, 13.946], [2.999, 5.697, 16.125], [7.536, 9.898, 15.141], [9.298, 5.304, 12.834], [5.75, 6.717, 14.296], [4.652, 2.073, 17.737], [5.192, 1.915, 12.942], [3.47, 1.262, 13.732], [9.808, 0.611, 14.628], [0.633, 10.444, 17.982], [1.088, 3.239, 11.518], [5.999, 0.38, 18.196], [6.834, 3.123, 13.103], [7.34, 7.176, 19.077], [1.686, 4.109, 16.163], [1.406, 10.395, 16.083], [1.319, 9.636, 13.546]]}, "run_times": ["melt and quench of 2 cells with the learned potential PET-MAD, 64 runs (168 atoms): 2,048 to 5,435 s each on 4 vCPUs (AMD EPYC, Intel Xeon).", "r²SCAN relaxation, 128 runs (168 atoms): 111 to 1,016 s each on 16 vCPUs (AMD EPYC, Intel Xeon).", "HSE06 single point, 4 runs (168 atoms): 385 to 671 s each on 16 vCPUs (AMD EPYC, Intel Xeon)."]}